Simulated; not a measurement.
{"formula": "Ba2ZrS4", "space_group": "I4/mmm", "property": "relaxed structure and ground state", "method": {"name": "PBEsol", "program": "VASP 6.6.1", "in_general": "The crystal is relaxed with density functional theory in VASP, a plane-wave PAW code, using PBEsol, a GGA functional, with spin. DFT starts from a learned potential's guess (PET-MAD or PET-OMat) where that lies near the starting structure, and from the starting structure too where the guess goes far. A few collinear magnetic orders are tried wherever a moment survives, and the relaxation keeps the starting symmetry unless such an order lowers it. All this is at 0 K, for perfectly ordered crystals, without zero-point energy, spin–orbit coupling, a Hubbard U or long-range dispersion forces. VASP gives the energies, forces and stresses, and our own optimiser moves the atoms and the cell, with the stress corrected for the finite cutoff."}, "values": {"volume_Å3_per_atom": 26.99, "density_g_per_cm3": 4.34, "formation_energy_eV_per_atom": -1.971, "band_gap_eV": 0.46, "least_direct_gap_eV": 0.57, "magnetic_order": "none"}, "structure": {"cell": {"a": 4.927, "c": 15.568}, "sites": [["Ba", "4e", 0, 0, 0.359], ["Zr", "2a", 0, 0, 0], ["S", "4c", 0, 0.5, 0], ["S", "4e", 0, 0, 0.1643]], "relaxed_in": "PBEsol", "starting_structure": "a calculated one from the Materials Project", "before_relaxation": {"space_group": "I4/mmm", "cell": {"a": 4.989, "c": 15.881}, "sites": [["Ba", "4e", 0, 0, 0.3582], ["Zr", "2a", 0, 0, 0], ["S", "4c", 0, 0.5, 0], ["S", "4e", 0, 0, 0.1627]]}}, "notes_on_the_results": {"notes": ["Relaxed Ba₂ZrS₄: space group I4/mmm, 7 atoms in the primitive cell, 26.99 Å³ per atom, 4.34 g/cm³", "Neighbours: Ba has 9 S (1 at 3.03, 4 at 3.30 and 4 at 3.50 Å). Zr has 6 S (4 at 2.46 and 2 at 2.56 Å) [ZrS₆ octahedron]. S1 has 2 Zr at 2.46 Å (180° apart) and 4 Ba at 3.30 Å. S2 has 1 Zr at 2.56 Å and 5 Ba (1 at 3.03 and 4 at 3.50 Å).", "Formation energy: −1.971 eV per atom, from bcc Ba (space group Im-3m), hcp Zr (space group P6_3/mmc) and orthorhombic S₈ (space group Fddd).", "Magnetism: no moments survive from a start with parallel spins.", "Band gap (PBEsol): 0.46 eV, indirect, from the zone-boundary point k = (0.5, 0.5, 0) to Γ. The least direct gap is 0.57 eV, at Γ. Here k is in the reciprocal axes of the conventional cell."]}, "run_times": {"this_calculation": ["VASP, PBEsol single point, 3 runs (7 atoms): from 26 s (100 k-points) to 36 s (144 k-points) on 16 vCPUs (AMD EPYC), summing to 95 s.", "The learned potential PET-OMat, finite-difference Hessian to precondition DFT's relaxation (7 atoms): 8 s on 4 vCPUs (AMD EPYC).", "VASP, PBEsol relaxation (7 atoms, 75 k-points, 3 steps): 43 s on 16 vCPUs (AMD EPYC).", "VASP, PBEsol single point with band energies (7 atoms, 100 k-points, bands at 73 k-points): 48 s on 16 vCPUs (AMD EPYC).", "Together these used 50 vCPU-minutes."]}}